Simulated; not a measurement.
{"formula": "PrFeSb3", "space_group": "Pbcm", "property": "Bader charges", "method": {"name": "r²SCAN, with Bader's analysis of the density", "program": "our DFT code", "known_error": "In our tests on ten compounds of lanthanides with 4f in the core, our DFT code's charge on the lanthanide was 0.03 to 0.08 e higher than VASP's, and no other element's differed by more."}, "notes": ["Sites are numbered by element in the order of the structure's list, and are given only where an element's atoms differ by 0.05 e or more.", "A Bader charge is not an oxidation state: in a salt it's usually smaller, and in an alloy it also counts how the atoms share the space.", "Our own script averages the atoms' charges, and gives any maximum of the density on a bond between two like atoms of a non-metal or metalloid to those atoms.", "Electrons between the atoms, as in an electride, count as an atom's unless the density has a maximum there.", "The values leave out spin–orbit coupling.", "The remaining notes are on the crystal's structure and ground state.", "Pr is calculated as trivalent, with its 4f electrons held in the core, so their moment and levels are left out. Its PAW file is pslibrary's, regenerated with an added f projector that was set by agreement with VASP.", "r²SCAN puts the magnetic metals Cr, Fe and Co too low in energy beside many of their compounds, so one that has been made can seem unstable, most of all where that element is among its competing phases.", "r²SCAN can give a metal moments that are too large, or that the real one lacks, and can choose the wrong order."], "caution": "The crystal's structure or ground state is in some doubt; see the notes after the results.", "structure": {"cell": {"a": 13.081, "b": 6.294, "c": 12.233}, "sites": [["Pr", "4c", 0.1982, 0.25, 0], ["Pr", "4d", 0.1907, 0.7198, 0.25], ["Fe", "8e", 0.4033, 0.5479, 0.6453], ["Sb", "4c", 0.47, 0.25, 0], ["Sb", "4c", 0.72, 0.25, 0], ["Sb", "4d", 0.2795, 0.2226, 0.25], ["Sb", "4d", 0.4354, 0.5893, 0.25], ["Sb", "8e", 0.0026, 0.5138, 0.6229]], "relaxed_in": "r²SCAN", "starting_structure": "a measured one from the Crystallography Open Database"}, "values": {"mean_charges_e": {"Pr": 1.52, "Fe": 0.17, "Sb": -0.56}, "charges_of_unlike_sites_e": {"Sb1": -0.18, "Sb2": -0.93, "Sb3": -0.9, "Sb4": -0.18, "Sb5": -0.59}, "mean_basin_volumes_Å3": {"Pr": 21.8, "Fe": 13.4, "Sb": 30.2}}, "ground_state": {"method": "r²SCAN", "program": "our DFT code", "energy_above_hull_meV_per_atom": 53, "magnetic_order_without_4f_moments": "antiferromagnetic"}, "notes_on_the_results": {"notes": ["The remaining notes are on the crystal's structure and ground state.", "Its volume ends 5% larger than in the measured structure from which it began, which is beyond the usual error."]}, "run_times": {"this_property": ["Our DFT code, r²SCAN single point with Bader charges (80 atoms, 48 k-points, spin-polarised): 13 min on 32 vCPUs (Intel Xeon)."]}}